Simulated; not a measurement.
{"formula": "TlIn2AcBr6", "space_group": "R3", "property": "relaxed structure and formation energy", "method": {"name": "r²SCAN+rVV10", "program": "our DFT code", "known_error": "On compounds with a large volume per atom in our tests, it missed measured formation enthalpies by 0.06 eV per atom and volumes by 1.7% on average."}, "notes": ["A learned potential took the relaxation's first steps, and DFT finished it. No distortion of lower symmetry was looked for, except any that an order of spins or orbitals brings, so the crystal may be unstable against one.", "The values with spin–orbit coupling rest on a further run, with no atom moved. All the others leave it out. In our tests on six compounds, our DFT code and VASP differed by 0.01 eV per atom on average in the coupling's effect on the formation energy.", "The hull is built from a list of measured and predicted phases of these elements, in the same method. Most of those were relaxed by a learned potential and then loosely by DFT, which in a few left the potential's cell as it was.", "Without spin–orbit coupling, which lowers free atoms of Tl, Pb, Bi and Po, the cohesive energy is too high.", "A label such as In1 counts that element's sites, in the structure's order.", "The formation energy is relative to hcp Tl, fcc In, fcc Ac and solid Br₂.", "Our list of phases has no other structure of this formula, so none was compared.", "Actinium has no stable isotope, so this crystal is radioactive.", "Without spin–orbit coupling, the gap in r²SCAN+rVV10 of a halide of Tl or Pb is typically about 10% too narrow.", "With spin–orbit coupling a gap in r²SCAN+rVV10 is usually too narrow, so it needn't be nearer the real one than the gap without."], "caution": "Some of these results are doubtful; see the notes after them.", "structure": {"cell": {"a": 8.539, "c": 17.104}, "sites": [["Tl", "3a", 0, 0, 0], ["In", "3a", 0, 0, 0.2595], ["In", "3a", 0, 0, 0.7815], ["Ac", "3a", 0, 0, 0.5321], ["Br", "9b", -0.0045, 0.2572, 0.6546], ["Br", "9b", 0.0322, 0.6233, 0.8042]], "relaxed_in": "r²SCAN+rVV10", "before_relaxation": {"source": "a calculated one from the Alexandria database", "space_group": "R3", "cell": {"a": 8.311, "c": 21.646}, "sites": [["Tl", "3a", 0, 0, 0], ["In", "3a", 0, 0, 0.203], ["In", "3a", 0, 0, 0.7085], ["Ac", "3a", 0, 0, 0.5077], ["Br", "9b", 0.0022, 0.2817, 0.6001], ["Br", "9b", 0.0038, 0.6256, 0.7713]]}}, "values": {"formation_energy_eV_per_atom": -1.349, "energy_above_hull_meV_per_atom": 104, "cohesive_energy_eV_per_atom": 3.39, "band_gap_eV": 2.99, "gap_is_direct": false, "least_direct_gap_eV": 3.03, "density_g_per_cm3": 5.26, "volume_Å3_per_atom": 36.0, "magnetic_order": "none", "formation_energy_with_spin_orbit_eV_per_atom": -1.325, "band_gap_with_spin_orbit_eV": 2.79, "least_direct_gap_with_spin_orbit_eV": 2.86, "dimensions_of_bonding": 3, "is_polar": true, "nearest_neighbours_Å": {"Ac–Br": 3.04, "In–Br": 3.1, "Tl–Br": 3.24}, "neighbours": {"Tl": "6 Br (3 at 3.24 and 3 at 3.37 Å) and 1 In at 3.74 Å", "In1": "6 Br (3 at 3.19 and 3 at 3.35 Å)", "In2": "6 Br (3 at 3.10 and 3 at 3.39 Å) and 1 Tl at 3.74 Å", "Ac": "6 Br (3 at 3.04 and 3 at 3.05 Å) [AcBr₆ octahedron, angles 77 to 109°]", "Br1": "1 Ac at 3.05 Å, 2 In at 3.10 and 3.35 Å and 1 Tl at 3.24 Å", "Br2": "1 Ac at 3.04 Å, 2 In at 3.19 and 3.39 Å and 1 Tl at 3.37 Å"}, "lowest_mixture_of_other_formulas": [{"formula": "TlAcBr4", "space_group": "Pnma", "share_of_atoms": 0.6, "formation_energy_eV_per_atom": -1.927, "structure_is_by_analogy": true}, {"formula": "InBr", "space_group": "Cmcm", "share_of_atoms": 0.4, "formation_energy_eV_per_atom": -0.741, "structure_is_from": "the Materials Project"}], "energy_above_that_mixture_meV_per_atom": 104}, "notes_on_the_results": {"notes": ["The crystal's relaxation moved far from the starting structure.", "Through its 6 Br, Tl shares a face with 1 In, edges with 3 In, and corners with 3 In and 6 Ac. Through its 6 Br, In1 shares a face with 1 Tl, edges with 3 Ac, and corners with 3 Tl and 6 In (In–Br–In 114 to 132°). Through its 6 Br, In2 shares a face with 1 Ac, edges with 3 Tl, and corners with 6 In (In–Br–In 114 to 132°) and 3 Ac. Through its 6 Br, Ac shares a face with 1 In, edges with 3 In, and corners with 6 Tl and 3 In.", "No moments survive from a start with parallel spins.", "The band gap is indirect, from the zone-boundary point k = (0, 0, 1.5) to a point near k = (0.19, 0.46, 0.78). The least direct gap lies at the zone-boundary point k = (0, 0, 1.5). Here k is in the reciprocal axes of the conventional cell."]}, "run_times": {"relaxation_and_ground_state": ["The learned potential PET-MAD, first guess at the structure, which DFT may not use (10 atoms): 15 s on 4 vCPUs (AMD EPYC).", "Our DFT code, r²SCAN+rVV10 single point, 2 runs (10 atoms, 3×3×3 k-mesh): 15 s and 2.3 min (spin-polarised) on 4 vCPUs.", "Our DFT code, r²SCAN+rVV10 relaxation, 2 runs (10 atoms): 18 s (5×5×5 k-mesh, 2 steps) and 3.1 min (3×3×3 k-mesh, 21 steps) on 16 vCPUs (AMD EPYC).", "Our DFT code, r²SCAN+rVV10 relaxation (10 atoms, 3×3×3 k-mesh, 2 steps): 34 s on 4 vCPUs (AMD EPYC).", "Our DFT code, r²SCAN+rVV10 single point with band energies (10 atoms, 3×3×3 k-mesh, bands at 48 k-points): 20 s on 16 vCPUs (Intel Xeon).", "Our DFT code, r²SCAN+rVV10 single point with band energies, 2 runs (10 atoms, 3×3×3 k-mesh): 20 s (bands at 15 k-points) and 72 s (bands at 32 k-points) on 4 vCPUs.", "Our DFT code, r²SCAN+rVV10+SOC single point with band energies, 2 runs (10 atoms, 3×3×3 k-mesh): 31 s (bands at 9 k-points) and 5.6 min (with a search for the band edges over many further k-points) on 16 vCPUs.", "Together these used 3.0 vCPU-hours."]}}